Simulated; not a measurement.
{"formula": "HfRuSi", "space_group": "P-62m", "property": "thermal expansion", "method": {"name": "harmonic phonons by finite displacements in r²SCAN", "program": "Our DFT code for the forces and phonopy 4.13 for the interpolation, with our own scripts for the force constants and sums", "known_error": "In our tests of r²SCAN, 11 of 136 crystals with a measured structure had an imaginary mode, and in 7 crystals whose lowest mode was at 20i to 73i cm⁻¹, VASP's lay within 9 cm⁻¹ of it."}, "notes": ["The electrons are smeared by 0.15 eV, which weakens any anomaly that comes from the Fermi surface.", "In a metal an imaginary mode can depend on the functional: in our test on a compound without moments, one of about 70i cm⁻¹ in r²SCAN was a real 75 in PBEsol.", "The k-points can move a metal's low modes far: in our tests a denser mesh raised one by half in one metal, and made a large imaginary one real in another.", "The values leave out spin–orbit coupling.", "The remaining notes are on the crystal's structure and ground state.", "A real form can lie above another if it is made at high pressure or temperature. DFT can also misrank two forms, as r²SCAN puts rutile above anatase, and hcp Co above bcc."], "caution": "Some of these results are doubtful; see the notes after them.", "structure": {"cell": {"a": 6.626, "c": 3.671}, "sites": [["Hf", "3f", 0.415, 0, 0], ["Ru", "3g", 0.7545, 0, 0.5], ["Si", "1a", 0, 0, 0], ["Si", "2d", "1/3", "2/3", 0.5]], "relaxed_in": "r²SCAN", "starting_structure": "a calculated one from the Materials Project"}, "values": {"mean_linear_expansion_at_300_K_1e-6_per_K": null}, "ground_state": {"method": "r²SCAN", "program": "our DFT code", "energy_above_hull_meV_per_atom": 12, "magnetic_order": "none"}, "notes_on_the_results": {"notes": ["No expansion was calculated, since the quasi-harmonic approximation needs every phonon to be real.", "The imaginary modes weren't calculated again with more k-points, although too few can make one where the bands are steep.", "There are imaginary modes at 2 of the 4 wavevectors that were calculated. The lowest calculated mode is 84i cm⁻¹ at L. It has 62% of its kinetic energy on Ru, 25% on Hf and 14% on Si. Si moves furthest. So the crystal, as calculated, would distort at 0 K, unless zero-point motion prevents it. Heat can make such a structure stable, which harmonic phonons can't show.", "The remaining notes are on the crystal's structure and ground state.", "The crystal lies 12 meV per atom above another structure of this formula, one from the Materials Project in space group Ima2."]}, "run_times": {"this_property": ["Our DFT code, r²SCAN single point (9 atoms, 576 k-points): 23 s on 4 vCPUs (AMD EPYC).", "Our DFT code, r²SCAN single point, 28 runs: from 15 s (9 atoms, 576 k-points) to 1.8 min (18 atoms, 288 k-points) on 16 vCPUs, summing to 28 min.", "phonopy, phonon spectrum and thermal properties from given force constants (9 atoms): 2 s on 4 vCPUs (AMD EPYC).", "phonopy, phonon density of states from given force constants (9 atoms): 2 s on 4 vCPUs (AMD EPYC).", "Together these used 7.6 vCPU-hours."]}}